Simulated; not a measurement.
{"formula": "NaAcS2", "space_group": "I4_1/amd", "property": "lattice thermal conductivity", "of": {"temperature_K": 600}, "method": {"name": "the phonons' Boltzmann equation with three-phonon, four-phonon and isotope scattering, and wave-like tunnelling between branches, on forces from r²SCAN+rVV10", "program": "The DFT code, phono3py 4.13 and FourPhonon 1.3, with our own scripts for the force constants", "known_error": "In our tests near 300 K, some in PBEsol, crystals that were too anharmonic for this method or had imaginary modes came out at 0.3 to 4 times the measured value."}, "notes": ["The crystal is taken as perfectly ordered, and any mixing of its elements on one kind of site, as in a solid solution, would usually lower the conductivity, and greatly if their masses differ widely.", "Ac is taken as one isotope, and the defects that radioactive decay leaves in a real crystal, which lower its conductivity, are left out.", "Wavevectors q are in the reciprocal axes of the conventional cell.", "The vibrations are calculated without spin–orbit coupling, which can shift them with such heavy atoms.", "The remaining notes are on the crystal's structure and ground state.", "The gap in r²SCAN+rVV10 is typically 20 to 30% too narrow, by our tests."], "caution": "Some of these results are doubtful; see the notes after them.", "structure": {"origin_choice": 2, "cell": {"a": 5.947, "c": 12.325}, "sites": [["Na", "4a", 0, 0.75, 0.125], ["Ac", "4b", 0, 0.25, 0.375], ["S", "8e", 0, 0.25, 0.133]], "relaxed_in": "r²SCAN+rVV10", "starting_structure": "a calculated one, made by putting other elements into a structure from the Materials Project or the Crystallography Open Database and relaxing it with the learned potential PET-OMat"}, "values": {"conductivity_W_per_m_K": null}, "ground_state": {"method": "r²SCAN+rVV10", "program": "dft", "energy_above_hull_meV_per_atom": 0, "magnetic_order": "none"}, "notes_on_the_results": {"notes": ["The conductivity isn't settled, since at 600 K the calculated widths of its phonons are on average 18.5% of their frequencies, counting none as over 100%, and we trust this perturbation theory only up to 8%. Without four-phonon scattering, whose calculated rates are unsure once they are so high, the mean width would be 4.4%. The fitted force constants give no imaginary phonon.", "The solution itself came to 1.00 W/(m K), as a mean over directions. That and the figures below may be far off, and count as no values. In our tests, crystals that were too anharmonic mostly came out at 0.4 to 0.9 times their measured conductivities, but CuI at 4 times. The force constants were fitted to the forces in 90 randomly displaced supercells, with Born charges found by perturbation theory with r²SCAN.", "By direction, the solution came to 1.12 W/(m K) in the plane of a and b, and 0.74 along c.", "The heat capacity is 1.50 MJ/(m³ K). In displacements as large as classical thermal motion's, the cubic forces are 26% of the harmonic ones. The strongest bonds set that figure, which says little of a loosely held atom. Over all the modes, most of which carry little heat, the phonons' widths are on average 18.5% of their frequencies, and would be 4.4% without four-phonon scattering. Four-phonon collisions make 32% of the scattering of those that carry the heat.", "Half of the heat is carried by phonons below 29 cm⁻¹, and nine tenths below 132, in a spectrum that reaches 321. Half is carried by free paths of over 27 nm, in modes that hold 0.33% of the heat capacity. Half is carried by phonons that are faster than 1.9 km/s, and half by those that live longer than 7.1 ps. These medians follow whichever modes still carry the heat, so more scattering can raise them.", "By frequency, in steps of 25 cm⁻¹ from zero, the shares of the heat are 45, 29, 9, 2, 4, 3, 0, 2 and 1%, with 5% above 225. By branch, counted from the lowest at each wavevector, the first 6 carry 43, 23, 14, 2, 1 and 1%, and the other 18 together 15%.", "These are the 8 modes with the largest shares of the heat on this mesh of 1,210 wavevectors, each with its number of equivalent wavevectors, its frequency, speed and lifetime, and their joint share: branch 1 at q = (1/11, 0, 0), ×4, 10 cm⁻¹, 2.0 km/s, 150 ps, 8.2%; branch 1 at q = (1/11, 0, 1/5), ×8, 15 cm⁻¹, 1.9 km/s, 86 ps, 8.0%; branch 2 at q = (1/11, 0, 0), ×4, 11 cm⁻¹, 2.0 km/s, 88 ps, 5.1%; branch 2 at q = (0, 0, 1/5), ×2, 11 cm⁻¹, 1.9 km/s, 140 ps, 3.8%; branch 1 at q = (0, 0, 1/5), ×2, 11 cm⁻¹, 1.9 km/s, 140 ps, 3.8%; branch 1 at q = (1/11, 1/11, 0), ×4, 14 cm⁻¹, 2.0 km/s, 69 ps, 3.2%; branch 1 at q = (2/11, 0, 1/5), ×8, 23 cm⁻¹, 1.8 km/s, 40 ps, 2.4%; branch 3 at q = (1/11, 1/11, 1/5), ×8, 35 cm⁻¹, 3.9 km/s, 7.0 ps, 2.4%. The modes nearest Γ also stand for the longer waves that the mesh misses, so their shares, and those of the lowest frequencies, depend on the mesh. The four-phonon rates are sampled at random, so the lifetime and share of a mode that is scattered mostly that way can be far off.", "It would be 71% higher without four-phonon scattering, the same with one isotope of each element, and the same by relaxation times. The rise without four-phonon scattering is more than those collisions' share suggests, partly since it rests on modes with little other scattering, which are sampled coarsely. Tunnelling between modes gives 19% of it, or 0.19 W/(m K), which is left out of the shares of the heat above. Our own correction for the longest sound waves, which phono3py's mesh samples poorly, gives 13% of the conductivity. In grains of 100 nm, whose walls scatter every phonon, it is 0.73 W/(m K), or 73% as much. That includes 0.19 W/(m K) of tunnelling, which was calculated again with the walls' scattering added to the modes' widths. Of the heat in those grains, tunnelling aside, half is carried below 39 cm⁻¹ and nine tenths below 188, and the lowest three branches carry 71%. With tunnelling, the conductivity within such a grain is 0.85 W/(m K) along a, 0.85 along b and 0.49 along c. Tunnelling isn't calculated again for the mean values without four-phonon scattering and with one isotope of each element, but is held at 0.19 W/(m K).", "By the fitted force constants, the lowest optical mode at Γ is 65 cm⁻¹, moving the atoms mostly perpendicular to c, with 89% of its kinetic energy on Ac; and the lowest mode of the waves that double the cell, at the zone-boundary point q = (0, 0, 1), is 35 cm⁻¹, moving the atoms mostly perpendicular to c, with 89% of its kinetic energy on Ac. Under 40 cm⁻¹ the fit can be off by tens of cm⁻¹, and can hide a weak instability. A mode can be low because its atoms are heavy, so these shares needn't show which atom is held most loosely.", "At 600 K its phonons are strongly damped. Heat then also shifts their frequencies, which is left out, and can change the value by a third or more.", "A separate calculation of its harmonic spectrum, by frozen waves, found no imaginary mode at its own wavevectors.", "The remaining notes are on the crystal's structure and ground state.", "Only estimates put some other structures of this formula higher, so one may still be lower. They rest partly on a stored DFT result in the DFT code's r²SCAN, shifted by a fit to the scale of the DFT code's r²SCAN+rVV10, and partly on a structure that a learned potential relaxed, and DFT didn't."]}, "run_times": {"this_property": ["Drawing of randomly displaced supercells: 2 s on 4 vCPUs (Intel Xeon).", "r²SCAN+rVV10 single point, 92 runs: from 15 s (24 atoms, 12 k-points) to 1.9 min (40 atoms, 12 k-points) on 16 vCPUs, summing to 56 min.", "r²SCAN+rVV10 single point, 2 runs (24 atoms, 9 k-points): 33 s each on 4 vCPUs (AMD EPYC).", "r²SCAN DFPT permittivity and Born charges with their ground state (8 atoms, 75 k-points, 144-point k-mesh for the field's response in a reduced basis, 1,600-point k-mesh for the sum of the electric susceptibility): 5.9 min on 4 vCPUs (Intel Xeon 6975P-C).", "phono3py and FourPhonon, phonon Boltzmann transport with three-phonon scattering and randomly sampled four-phonon processes, after a fit of force constants to given forces (8 atoms, 1,210 three-phonon q-points): 2.9 min on 16 vCPUs (AMD EPYC).", "Together these used 16 vCPU-hours."]}}